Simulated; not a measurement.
{"formula": "ScTaPt6", "space_group": "P4/mmm", "property": "electric field gradients and quadrupole couplings", "method": {"name": "r²SCAN", "program": "dft", "known_error": "In our tests on 74 crystals, 83 quadrupole couplings of various elements lay typically 10% from the measured ones, and within 25% four times in five, though small ones can be far off."}, "notes": ["The gradients are for atoms at rest. Vzz is the tensor's principal value of largest size. A coupling is the size of eQVzz/h, for the isotope's tabulated quadrupole moment Q (Stone, IAEA, INDC(NDS)-0833, 2021). A site's number counts its element's sites in the structure's order.", "Spin–orbit coupling is left out, which can move the gradients at and beside Ta and Pt. In our tests it moved some heavy elements' by next to nothing, and Bi's in Bi₂Se₃ by over half."], "caution": "Some of these results are doubtful; see the notes after them.", "structure": {"cell": {"a": 3.974, "c": 7.958}, "sites": [["Sc", "1a", 0, 0, 0], ["Ta", "1b", 0, 0, 0.5], ["Pt", "1c", 0.5, 0.5, 0], ["Pt", "1d", 0.5, 0.5, 0.5], ["Pt", "4i", 0, 0.5, 0.2571]], "relaxed_in": "r²SCAN", "starting_structure": "a calculated one from the Alexandria database"}, "values": {"sites": {"Sc": {"Vzz_1e21_V_per_m2": 0.54, "asymmetry": 0.0, "Vzz_axis": "along c", "isotope": "45Sc", "quadrupole_coupling_size_MHz": 2.86, "highest_NQR_line_MHz": 0.613}, "Ta": {"Vzz_1e21_V_per_m2": -1.85, "asymmetry": 0.0, "isotope": "181Ta", "quadrupole_coupling_size_MHz": 142, "highest_NQR_line_MHz": 30.5}, "Pt1": {"Vzz_1e21_V_per_m2": null}, "Pt2": {"Vzz_1e21_V_per_m2": null}, "Pt3": {"Vzz_1e21_V_per_m2": null}}}, "ground_state": {"method": "r²SCAN", "program": "dft", "energy_above_hull_meV_per_atom": 6, "magnetic_order": "none"}, "notes_on_the_results": {"notes": ["In 10²¹ V/m², Vzz comes out as −10.0 (asymmetry 0.00) at Pt1, −7.96 (asymmetry 0.00) at Pt2 and −9.41 (asymmetry 0.01) at Pt3. That isn't given as a value, since this run lacks the harder PAW data that we use for that element.", "At Ta, a coarser mesh of k-points may change the gradient by up to a quarter, or by 0.04 × 10²¹ V/m² where it is small."]}, "run_times": {"this_property": ["r²SCAN single point with electric field gradients (8 atoms, 3,150 k-points): 12 s on 16 vCPUs (AMD EPYC).", "r²SCAN single point with electric field gradients (8 atoms, 1,440 k-points): 29 s on 4 vCPUs (AMD EPYC).", "Together these used 5.1 vCPU-minutes."]}}